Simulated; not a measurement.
{"formula": "Na2PbNiO4", "space_group": "P2/m", "property": "band gap", "method": {"name": "HSE06, without phonons or spin–orbit coupling, but for the values that name the coupling", "program": "dft", "known_error": "In our tests on 44 magnetic insulators of 3d metals, HSE06 missed the measured gap, mostly an edge of absorption, by 0.7 eV on average, and was usually too wide."}, "notes": ["Whether the gap is direct is judged in the zone of the magnetic cell, which is twice as large as the crystal's primitive cell and folds its bands.", "That is with the moments along c, and is only an estimate, since a magnet's band edges may be other states in the two methods.", "The remaining notes are on the crystal's structure and ground state.", "r²SCAN+U can choose the wrong magnetic order, or give one to a crystal that really has none."], "values": {"band_gap_eV": 2.22, "gap_type": "indirect", "least_direct_gap_eV": 2.25, "band_gap_with_spin_orbit_eV": 2.24, "sizes_of_the_largest_moments_within_atomic_spheres_μB": {"Ni": 1.72}}, "structure": {"cell": {"a": 5.445, "b": 3.235, "c": 5.682, "beta": 108.14}, "sites": [["Na", "1a", 0, 0, 0], ["Na", "1e", 0.5, 0.5, 0], ["Pb", "1f", 0, 0.5, 0.5], ["Ni", "1g", 0.5, 0, 0.5], ["O", "2m", 0.2487, 0, 0.7202], ["O", "2n", 0.2668, 0.5, 0.294]], "relaxed_in": "r²SCAN+U (U = 2.4 eV on Ni)", "starting_structure": "a calculated one from the Alexandria database"}, "ground_state": {"method": "r²SCAN+U", "program": "dft", "energy_above_hull_meV_per_atom": 21, "band_gap_eV": 1.29, "band_gap_with_spin_orbit_eV": 1.31, "magnetic_order": "antiferromagnetic"}, "notes_on_the_results": {"notes": ["The gap with spin–orbit coupling is HSE06's, plus the 0.02 eV that the coupling adds to the gap in r²SCAN+U on this structure."]}, "run_times": {"this_property": ["HSE06 single point with band energies (16 atoms, 48 k-points, bands at 5 k-points, spin-polarised): 59 s on 16 vCPUs (Intel Xeon)."]}}